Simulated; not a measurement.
{"material": "PdZn on AlGaN₂(000-1)", "family": "contacts to nitride semiconductors", "design": {"semiconductor": "AlGaN2", "face": "(000-1)", "contact": "PdZn"}, "name": "PdZn on AlGaN₂(000-1)", "semiconductor": "AlGaN2", "semiconductor_face": "(000-1)", "contact": "PdZn", "contact_structure": "relaxed from COD 1538775", "contact_space_group": "P4/mmm", "spin": "none, so any magnetic order is left out", "terminating_element": null, "segregated_element": null, "method": "Periodic cells of alternating semiconductor and contact, each with two interfaces and its own orientation of the contact, which takes the strain. The learned potential PET-MAD chose each cell's endings and arrangement. Our DFT code then relaxed all but the semiconductor's middle in r²SCAN (PAW, 480 eV). A barrier joins r²SCAN's Fermi level to the bulk's HSE06 band edges through the electrostatic potential in that middle, with spin–orbit coupling in the valence edge. It is the named face's, and the interface energy is the mean of that face's and the opposite one's. The interface energy is against the bulk semiconductor and the strained contact, whose strain energy is the learned potential's, at the chemical potentials given, which are in the middle of any range that is left free, and against the pure element for any added atoms. That with no reservoir has each cell at the potentials that favour it least, of those that the two crystals allow with the difference between the two mixed elements held as given. A relaxation has settled once its forces are under 0.12 eV/Å and the next step promises under 0.03 eV, or once they are under 0.35 eV/Å and two steps have gained under 0.03 eV.", "check_against_measurements": {"summary": "This method failed its comparison with measurements on such contacts. Against published electron barriers of 13 contacts on GaN and AlN, it was 1.16 eV off (root mean square), though studies of n-type and p-type layers differ by more than that among themselves. Within one study, the difference between two contacts was 1.00 eV off, which is worse than the 0.42 eV of predicting none. AlGaN₂, BN, most compounds and interface energies are unchecked. That comparison came before the search was made to favour stoichiometric faces, and a rerun of most of its cases was still worse than predicting none. The calculated gaps of GaN and AlN are 3.15 and 5.61 eV, against a measured 3.43 (Liu et al., MRS Proceedings) and 6.02 (Physical Review B 82, 075208, 2010). So these values are this method's, and aren't known to be a real contact's.", "properties": {}}, "notes": ["across this face the ordered alloy is a stack of pure planes, and each face is tried with only three of its four endings, so which parent compound's layer the contact meets, and a surplus of up to a plane, needn't be a preference", "on this polar face the barrier is rough, as the potential's slope in the semiconductor's middle is followed in a straight line to the face", "every interface is clean and at 0 K; the search lets the outer 3 to 4 Å of each crystal mix, which for a reactive metal can take up most or all of the contact, as that may be only 11 Å thick", "the search is short and can miss the lowest arrangement, and the barriers have no image lowering or band bending", "the k-mesh is shifted to leave out the zone's centre, so states at a band's very edge aren't sampled; a negative barrier means that the Fermi level lies in the band, and its size is rough", "VASP supplied the band edges' small steps from the k-mesh to the true extrema, and the spin–orbit shift", "the two mixed elements' chemical potentials differ as the energies of formation of AlN and GaN do, or as nearly as the contact allows", "in choosing the cells, any more or less N than a stoichiometric face has was priced at whichever end of the semiconductor's range of chemical potentials favours it least", "AlGaN₂ is an ordered crystal, which stands for the alloy with equal parts", "the search could add or remove outer atoms, so the element that meets the contact needn't be the one that usually ends this face"], "electron_barrier_eV": 2.78, "hole_barrier_eV": 1.41, "hse06_band_gap_eV": 4.18, "interface_energy_J_per_m2": 1.91, "interface_energy_with_no_reservoir_J_per_m2": 2.01, "values_are": "means over the cells", "cells_without_a_result": 0, "barrier_standard_error_eV": 0.23, "barrier_standard_error_is": "from these cells' scatter", "chemical_potentials_against_the_elements_eV": {"Al": -2.6, "Ga": -0.65, "N": -0.65, "Pd": -0.6, "Zn": -0.6}, "cells": [{"contact_face": "(001)", "contact_strains_percent": [-4.5, -5.5], "area_angstrom2": 60.0, "formula": "Al35Ga28N63Pd32Zn31", "electron_barrier_eV": 2.38, "hole_barrier_eV": 1.81, "interface_energy_J_per_m2": 1.8, "rough_electron_barrier_at_the_opposite_face_eV": 1.75, "k_mesh": [6, 2, 1], "largest_force_eV_per_angstrom": 0.091, "relaxation_settled": true, "thickest_mixed_layer_angstrom": 0.0, "contact_atoms": 63, "contact_atoms_over_3.6_angstrom_from_the_semiconductors": 48, "structure_from_the_learned_potential": {"lattice_angstrom": [[4.718, 2.724, 0.0], [-7.864, 8.172, 0.0], [1.388, -4.199, 37.731]], "species": ["Zn", "Zn", "Zn", "Zn", "Zn", "Zn", "Zn", "Zn", "Pd", "Pd", "Pd", "Pd", "Pd", "Pd", "Pd", "Pd", "Al", "Al", "Al", "Al", "Al", "Al", "Al", "N", "N", "N", "N", "N", "N", "N", "Ga", "Ga", "Ga", "Ga", "Ga", "Ga", "Ga", "N", "N", "N", "N", "N", "N", "N", "Al", "Al", "Al", "Al", "Al", "Al", "Al", "N", "N", "N", "N", "N", "N", "N", "Ga", "Ga", "Ga", "Ga", "Ga", "Ga", "Ga", "N", "N", "N", "N", "N", "N", "N", "Al", "Al", "Al", "Al", "Al", "Al", "Al", "N", "N", "N", "N", "N", "N", "N", "Ga", "Ga", "Ga", "Ga", "Ga", "Ga", "Ga", "N", "N", "N", "N", "N", "N", "N", "Al", "Al", "Al", "Al", "Al", "Al", "Al", "N", "N", "N", "N", "N", "N", "N", "Ga", "Ga", "Ga", "Ga", "Ga", "Ga", "Ga", "N", "N", "N", "N", "N", "N", "N", "Al", "Al", "Al", "Al", "Al", "Al", "Al", "N", "N", "N", "N", "N", "N", "N", "Zn", "Zn", "Zn", "Zn", "Zn", "Zn", "Zn", "Pd", "Pd", "Pd", "Pd", "Pd", "Pd", "Pd", "Pd", "Zn", "Zn", "Zn", "Zn", "Zn", "Zn", "Zn", "Zn", "Pd", "Pd", "Pd", "Pd", "Pd", "Pd", "Pd", "Pd", "Zn", "Zn", "Zn", "Zn", "Zn", "Zn", "Zn", "Zn", "Pd", "Pd", "Pd", "Pd", "Pd", "Pd", "Pd", "Pd"], "cartesian_positions_angstrom": [[-4.652, 7.985, -14.485], [-3.278, 5.606, -14.484], [1.841, 2.197, -14.48], [-1.897, 3.226, -14.479], [-0.513, 0.843, -14.463], [0.47, 4.587, -14.462], [-2.279, 9.356, -14.445], [-0.904, 6.975, -14.444], [-4.172, 9.854, -12.714], [-1.419, 5.086, -12.714], [-2.801, 7.468, -12.707], [2.324, 4.069, -12.715], [-0.035, 2.705, -12.714], [-6.514, 8.496, -12.702], [0.955, 6.456, -12.703], [-5.135, 6.116, -12.696], [-4.705, 8.167, -10.574], [-3.14, 5.456, -10.574], [1.581, 2.712, -10.532], [-1.575, 2.732, -10.531], [-0.001, 5.436, -10.488], [4.711, 2.723, -10.487], [-1.58, 8.164, -10.471], [-4.71, 6.357, -9.928], [-3.141, 3.638, -9.924], [-6.28, 9.075, -9.924], [0.006, 3.625, -9.912], [3.145, 3.635, -9.911], [-1.574, 6.349, -9.903], [-3.149, 9.077, -9.902], [-4.712, 6.357, -7.932], [-6.284, 9.076, -7.929], [-3.143, 3.636, -7.929], [0.003, 3.626, -7.922], [3.144, 3.634, -7.922], [-1.575, 6.35, -7.918], [-3.15, 9.078, -7.918], [-1.57, 8.172, -7.287], [0.002, 0.002, -7.286], [0.004, 5.446, -7.285], [-1.574, 2.725, -7.282], [1.575, 2.72, -7.282], [-3.147, 5.447, -7.279], [-4.718, 8.168, -7.279], [-4.717, 8.17, -5.374], [-3.145, 5.447, -5.374], [-1.57, 8.172, -5.379], [-1.572, 2.724, -5.376], [0.002, 5.447, -5.378], [0.002, 0.0, -5.378], [1.574, 2.722, -5.376], [-6.29, 9.078, -4.814], [-4.718, 6.355, -4.813], [-3.144, 9.079, -4.816], [-3.145, 3.631, -4.814], [-1.572, 6.355, -4.816], [3.146, 3.631, -4.816], [0.001, 3.631, -4.816], [-6.291, 9.08, -2.846], [-4.718, 6.356, -2.846], [-3.145, 9.08, -2.846], [-3.145, 3.632, -2.846], [-1.573, 6.356, -2.846], [3.145, 3.632, -2.846], [0.0, 3.632, -2.846], [-4.718, 8.172, -2.178], [-3.145, 5.448, -2.178], [-1.573, 8.172, -2.178], [-1.573, 2.724, -2.178], [0.0, 5.448, -2.178], [0.0, 0.0, -2.178], [1.573, 2.724, -2.178], [-4.718, 8.172, -0.286], [-3.145, 5.448, -0.286], [-1.573, 8.172, -0.286], [-1.573, 2.724, -0.286], [0.0, 5.448, -0.286], [0.0, 0.0, -0.286], [1.573, 2.724, -0.286], [-6.291, 9.08, 0.286], [-4.718, 6.356, 0.286], [-3.145, 9.08, 0.286], [-3.145, 3.632, 0.286], [-1.573, 6.356, 0.286], [3.145, 3.632, 0.286], [0.0, 3.632, 0.286], [-6.291, 9.08, 2.252], [-4.718, 6.356, 2.252], [-3.145, 9.08, 2.252], [-3.145, 3.632, 2.252], [-1.573, 6.356, 2.252], [3.145, 3.632, 2.252], [0.0, 3.632, 2.252], [-4.718, 8.172, 2.919], [-3.145, 5.448, 2.919], [-1.573, 8.172, 2.919], [-1.573, 2.724, 2.919], [0.0, 5.448, 2.919], [0.0, 0.0, 2.919], [1.573, 2.724, 2.919], [-4.716, 8.172, 4.812], [-3.142, 5.45, 4.814], [-1.573, 8.172, 4.813], [-1.572, 2.725, 4.811], [-0.0, 5.448, 4.813], [0.001, 0.001, 4.812], [1.574, 2.724, 4.812], [-6.29, 9.079, 5.385], [-4.718, 6.355, 5.385], [-3.146, 9.081, 5.388], [-3.146, 3.632, 5.385], [-1.571, 6.357, 5.394], [3.145, 3.633, 5.385], [0.001, 3.631, 5.388], [-4.721, 6.355, 7.343], [-3.148, 3.632, 7.343], [-6.287, 9.077, 7.345], [3.144, 3.639, 7.345], [0.003, 3.63, 7.35], [-3.147, 9.086, 7.351], [-1.572, 6.358, 7.362], [-3.152, 5.445, 8.009], [1.579, 2.718, 8.011], [-0.003, 0.011, 8.012], [-4.715, 8.167, 8.013], [-1.577, 2.731, 8.013], [-1.576, 8.18, 8.022], [0.004, 5.443, 8.022], [-3.158, 5.442, 9.894], [1.593, 2.707, 9.899], [-0.006, 0.028, 9.9], [-4.709, 8.162, 9.902], [-1.577, 2.738, 9.902], [0.017, 5.431, 9.914], [-1.58, 8.196, 9.915], [-1.575, 6.355, 10.419], [-3.162, 9.11, 10.471], [-6.278, 9.061, 10.482], [3.134, 3.655, 10.482], [0.016, 3.604, 10.471], [-4.716, 6.351, 10.501], [-3.15, 3.639, 10.501], [-1.582, 6.344, 12.308], [-3.391, 9.449, 12.376], [0.194, 3.239, 12.375], [2.932, 3.949, 12.426], [-6.125, 8.743, 12.426], [-4.654, 6.24, 12.476], [-3.219, 3.752, 12.476], [2.341, 2.261, 14.217], [-0.018, 0.9, 14.217], [0.983, 4.655, 14.27], [-1.77, 9.422, 14.271], [-1.406, 3.274, 14.278], [-4.16, 8.044, 14.279], [-0.383, 7.045, 14.303], [-2.786, 5.658, 14.305], [-3.657, 9.937, 16.031], [2.841, 4.125, 16.044], [-3.253, 3.789, 16.082], [-4.637, 6.187, 16.083], [-6.018, 8.573, 16.045], [0.484, 2.765, 16.03], [-0.892, 5.152, 16.04], [-2.278, 7.552, 16.041], [-0.014, 0.9, 17.842], [-1.383, 3.279, 17.841], [-2.76, 5.67, 17.841], [-4.142, 8.059, 17.842], [2.345, 2.262, 17.842], [0.971, 4.639, 17.843], [-0.409, 7.027, 17.843], [-1.788, 9.417, 17.844], [-3.651, 9.928, 19.657], [2.84, 4.138, 19.656], [-3.252, 3.795, 19.651], [-4.63, 6.179, 19.65], [-6.009, 8.562, 19.654], [0.478, 2.77, 19.655], [-0.898, 5.154, 19.65], [-2.275, 7.542, 19.651], [-0.011, 0.903, 21.462], [-1.385, 3.284, 21.465], [-2.76, 5.665, 21.46], [-4.138, 8.047, 21.454], [2.345, 2.259, 21.45], [0.968, 4.643, 21.446], [-0.407, 7.028, 21.446], [-1.781, 9.414, 21.452]]}, "structure_relaxed_in_r2scan": {"lattice_angstrom": [[4.718, 2.724, 0.0], [-7.864, 8.172, 0.0], [1.365, -4.205, 37.691]], "species": ["Zn", "Zn", "Zn", "Zn", "Zn", "Zn", "Zn", "Zn", "Pd", "Pd", "Pd", "Pd", "Pd", "Pd", "Pd", "Pd", "Al", "Al", "Al", "Al", "Al", "Al", "Al", "N", "N", "N", "N", "N", "N", "N", "Ga", "Ga", "Ga", "Ga", "Ga", "Ga", "Ga", "N", "N", "N", "N", "N", "N", "N", "Al", "Al", "Al", "Al", "Al", "Al", "Al", "N", "N", "N", "N", "N", "N", "N", "Ga", "Ga", "Ga", "Ga", "Ga", "Ga", "Ga", "N", "N", "N", "N", "N", "N", "N", "Al", "Al", "Al", "Al", "Al", "Al", "Al", "N", "N", "N", "N", "N", "N", "N", "Ga", "Ga", "Ga", "Ga", "Ga", "Ga", "Ga", "N", "N", "N", "N", "N", "N", "N", "Al", "Al", "Al", "Al", "Al", "Al", "Al", "N", "N", "N", "N", "N", "N", "N", "Ga", "Ga", "Ga", "Ga", "Ga", "Ga", "Ga", "N", "N", "N", "N", "N", "N", "N", "Al", "Al", "Al", "Al", "Al", "Al", "Al", "N", "N", "N", "N", "N", "N", "N", "Zn", "Zn", "Zn", "Zn", "Zn", "Zn", "Zn", "Pd", "Pd", "Pd", "Pd", "Pd", "Pd", "Pd", "Pd", "Zn", "Zn", "Zn", "Zn", "Zn", "Zn", "Zn", "Zn", "Pd", "Pd", "Pd", "Pd", "Pd", "Pd", "Pd", "Pd", "Zn", "Zn", "Zn", "Zn", "Zn", "Zn", "Zn", "Zn", "Pd", "Pd", "Pd", "Pd", "Pd", "Pd", "Pd", "Pd"], "cartesian_positions_angstrom": [[-4.638, 7.991, -14.485], [-3.267, 5.61, -14.485], [1.859, 2.21, -14.478], [-1.881, 3.229, -14.479], [-0.489, 0.85, -14.46], [0.492, 4.6, -14.457], [-2.253, 9.368, -14.436], [-0.879, 6.988, -14.435], [-4.149, 9.859, -12.714], [-1.406, 5.093, -12.716], [-2.781, 7.472, -12.709], [2.347, 4.077, -12.71], [-0.018, 2.722, -12.714], [-6.496, 8.516, -12.693], [0.973, 6.463, -12.693], [-5.116, 6.128, -12.68], [-4.702, 8.175, -10.57], [-3.138, 5.46, -10.571], [1.579, 2.719, -10.536], [-1.579, 2.733, -10.537], [-0.008, 5.441, -10.498], [4.705, 2.72, -10.496], [-1.587, 8.163, -10.479], [-4.712, 6.361, -9.924], [-3.143, 3.64, -9.916], [-6.284, 9.08, -9.921], [0.003, 3.629, -9.906], [3.145, 3.637, -9.902], [-1.574, 6.353, -9.887], [-3.147, 9.08, -9.886], [-4.718, 6.357, -7.942], [-6.289, 9.076, -7.941], [-3.149, 3.636, -7.94], [-0.002, 3.625, -7.935], [3.138, 3.635, -7.933], [-1.579, 6.35, -7.926], [-3.154, 9.078, -7.925], [-1.572, 8.172, -7.281], [-0.002, 0.003, -7.281], [0.001, 5.444, -7.281], [-1.578, 2.726, -7.279], [1.571, 2.718, -7.28], [-3.153, 5.447, -7.276], [-4.724, 8.167, -7.276], [-4.721, 8.17, -5.378], [-3.149, 5.447, -5.378], [-1.573, 8.172, -5.381], [-1.575, 2.724, -5.38], [-0.0, 5.446, -5.381], [-0.001, 0.001, -5.381], [1.571, 2.722, -5.38], [-6.292, 9.079, -4.812], [-4.72, 6.355, -4.81], [-3.147, 9.079, -4.814], [-3.147, 3.631, -4.812], [-1.574, 6.355, -4.814], [3.144, 3.632, -4.813], [-0.001, 3.631, -4.813], [-6.291, 9.08, -2.846], [-4.718, 6.356, -2.846], [-3.145, 9.08, -2.846], [-3.145, 3.632, -2.846], [-1.573, 6.356, -2.846], [3.145, 3.632, -2.846], [0.0, 3.632, -2.846], [-4.718, 8.172, -2.178], [-3.145, 5.448, -2.178], [-1.573, 8.172, -2.178], [-1.573, 2.724, -2.178], [0.0, 5.448, -2.178], [0.0, 0.0, -2.178], [1.573, 2.724, -2.178], [-4.718, 8.172, -0.286], [-3.145, 5.448, -0.286], [-1.573, 8.172, -0.286], [-1.573, 2.724, -0.286], [0.0, 5.448, -0.286], [0.0, 0.0, -0.286], [1.573, 2.724, -0.286], [-6.291, 9.08, 0.286], [-4.718, 6.356, 0.286], [-3.145, 9.08, 0.286], [-3.145, 3.632, 0.286], [-1.573, 6.356, 0.286], [3.145, 3.632, 0.286], [0.0, 3.632, 0.286], [-6.291, 9.08, 2.252], [-4.718, 6.356, 2.252], [-3.145, 9.08, 2.252], [-3.145, 3.632, 2.252], [-1.573, 6.356, 2.252], [3.145, 3.632, 2.252], [0.0, 3.632, 2.252], [-4.718, 8.172, 2.919], [-3.145, 5.448, 2.919], [-1.573, 8.172, 2.919], [-1.573, 2.724, 2.919], [0.0, 5.448, 2.919], [0.0, 0.0, 2.919], [1.573, 2.724, 2.919], [-4.716, 8.172, 4.813], [-3.143, 5.449, 4.816], [-1.572, 8.172, 4.815], [-1.571, 2.726, 4.813], [0.0, 5.449, 4.815], [0.002, 0.001, 4.814], [1.574, 2.725, 4.814], [-6.288, 9.08, 5.385], [-4.717, 6.356, 5.386], [-3.144, 9.082, 5.388], [-3.145, 3.632, 5.386], [-1.57, 6.357, 5.396], [3.147, 3.634, 5.385], [0.002, 3.632, 5.388], [-4.718, 6.355, 7.347], [-3.146, 3.632, 7.346], [-6.282, 9.077, 7.346], [3.147, 3.64, 7.346], [0.007, 3.63, 7.352], [-3.143, 9.086, 7.353], [-1.568, 6.358, 7.367], [-3.149, 5.446, 8.007], [1.584, 2.718, 8.007], [0.001, 0.012, 8.007], [-4.71, 8.167, 8.011], [-1.572, 2.733, 8.01], [-1.574, 8.182, 8.023], [0.008, 5.442, 8.022], [-3.156, 5.442, 9.898], [1.599, 2.707, 9.901], [-0.002, 0.031, 9.9], [-4.704, 8.162, 9.907], [-1.574, 2.741, 9.906], [0.021, 5.43, 9.924], [-1.578, 8.198, 9.925], [-1.571, 6.356, 10.416], [-3.16, 9.116, 10.472], [-6.271, 9.059, 10.476], [3.138, 3.659, 10.474], [0.024, 3.6, 10.473], [-4.71, 6.351, 10.499], [-3.145, 3.641, 10.498], [-1.585, 6.343, 12.311], [-3.422, 9.489, 12.378], [0.216, 3.191, 12.381], [2.917, 3.961, 12.416], [-6.118, 8.724, 12.418], [-4.648, 6.231, 12.475], [-3.224, 3.756, 12.474], [2.339, 2.259, 14.186], [-0.023, 0.897, 14.186], [0.979, 4.652, 14.25], [-1.774, 9.423, 14.252], [-1.407, 3.271, 14.261], [-4.16, 8.045, 14.261], [-0.386, 7.046, 14.302], [-2.785, 5.656, 14.306], [-3.662, 9.937, 16.012], [2.838, 4.119, 16.027], [-3.254, 3.781, 16.07], [-4.644, 6.192, 16.07], [-6.022, 8.575, 16.028], [0.483, 2.76, 16.01], [-0.891, 5.146, 16.025], [-2.28, 7.553, 16.026], [-0.018, 0.9, 17.819], [-1.386, 3.276, 17.82], [-2.764, 5.669, 17.818], [-4.145, 8.06, 17.819], [2.343, 2.263, 17.817], [0.969, 4.638, 17.821], [-0.412, 7.029, 17.821], [-1.793, 9.42, 17.824], [-3.655, 9.928, 19.628], [2.836, 4.136, 19.629], [-3.255, 3.795, 19.622], [-4.632, 6.179, 19.619], [-6.012, 8.563, 19.624], [0.475, 2.771, 19.624], [-0.902, 5.155, 19.621], [-2.278, 7.541, 19.623], [-0.014, 0.905, 21.435], [-1.386, 3.287, 21.438], [-2.762, 5.667, 21.431], [-4.141, 8.049, 21.42], [2.341, 2.261, 21.415], [0.963, 4.646, 21.411], [-0.409, 7.031, 21.411], [-1.784, 9.416, 21.42]]}}, {"contact_face": "(100)", "contact_strains_percent": [-5.5, -6.1], "area_angstrom2": 34.3, "formula": "Al20Ga16N36Pd20Zn20", "electron_barrier_eV": 2.39, "hole_barrier_eV": 1.79, "interface_energy_J_per_m2": 1.78, "rough_electron_barrier_at_the_opposite_face_eV": 1.72, "k_mesh": [6, 6, 1], "largest_force_eV_per_angstrom": 0.095, "relaxation_settled": true, "thickest_mixed_layer_angstrom": 0.0, "contact_atoms": 40, "contact_atoms_over_3.6_angstrom_from_the_semiconductors": 32, "structure_from_the_learned_potential": {"lattice_angstrom": [[6.291, 0.0, 0.0], [3.145, 5.448, 0.0], [1.532, 0.915, 39.506]], "species": ["Pd", "Pd", "Pd", "Pd", "Zn", "Zn", "Zn", "Zn", "Pd", "Pd", "Pd", "Pd", "Al", "Al", "Al", "Al", "N", "N", "N", "N", "Ga", "Ga", "Ga", "Ga", "N", "N", "N", "N", "Al", "Al", "Al", "Al", "N", "N", "N", "N", "Ga", "Ga", "Ga", "Ga", "N", "N", "N", "N", "Al", "Al", "Al", "Al", "N", "N", "N", "N", "Ga", "Ga", "Ga", "Ga", "N", "N", "N", "N", "Al", "Al", "Al", "Al", "N", "N", "N", "N", "Ga", "Ga", "Ga", "Ga", "N", "N", "N", "N", "Al", "Al", "Al", "Al", "N", "N", "N", "N", "Zn", "Zn", "Zn", "Zn", "Pd", "Pd", "Pd", "Pd", "Zn", "Zn", "Zn", "Zn", "Pd", "Pd", "Pd", "Pd", "Zn", "Zn", "Zn", "Zn", "Pd", "Pd", "Pd", "Pd", "Zn", "Zn", "Zn", "Zn"], "cartesian_positions_angstrom": [[0.833, 1.433, -15.888], [7.123, 4.157, -15.888], [3.977, 4.157, -15.888], [3.979, 1.433, -15.888], [2.395, 0.078, -14.264], [5.562, 2.802, -14.261], [5.54, 0.078, -14.262], [2.416, 2.803, -14.26], [3.95, 1.453, -12.705], [7.147, 4.178, -12.703], [0.806, 1.453, -12.705], [4.004, 4.179, -12.703], [6.312, 5.448, -10.519], [3.166, 5.448, -10.519], [4.702, 2.727, -10.51], [7.848, 2.726, -10.51], [4.743, 0.903, -9.917], [1.598, 0.903, -9.917], [3.124, 3.628, -9.914], [6.27, 3.628, -9.914], [4.725, 0.906, -7.924], [1.58, 0.906, -7.923], [6.286, 3.63, -7.922], [3.14, 3.63, -7.922], [4.714, 2.722, -7.284], [0.006, -0.002, -7.283], [3.151, -0.002, -7.283], [7.859, 2.722, -7.283], [0.003, -0.001, -5.376], [7.864, 2.723, -5.376], [6.294, 5.447, -5.376], [4.718, 2.723, -5.376], [4.72, 0.906, -4.816], [6.29, 3.63, -4.816], [1.574, 0.906, -4.816], [3.145, 3.63, -4.816], [4.718, 0.908, -2.846], [6.291, 3.632, -2.846], [1.573, 0.908, -2.846], [3.145, 3.632, -2.846], [0.0, 0.0, -2.178], [7.864, 2.724, -2.178], [6.291, 5.448, -2.178], [4.718, 2.724, -2.178], [0.0, 0.0, -0.286], [7.864, 2.724, -0.286], [6.291, 5.448, -0.286], [4.718, 2.724, -0.286], [4.718, 0.908, 0.286], [6.291, 3.632, 0.286], [1.573, 0.908, 0.286], [3.145, 3.632, 0.286], [4.718, 0.908, 2.252], [6.291, 3.632, 2.252], [1.573, 0.908, 2.252], [3.145, 3.632, 2.252], [0.0, 0.0, 2.919], [7.864, 2.724, 2.919], [6.291, 5.448, 2.919], [4.718, 2.724, 2.919], [-0.001, 0.001, 4.814], [7.867, 2.725, 4.814], [6.29, 5.449, 4.814], [4.721, 2.725, 4.814], [4.715, 0.908, 5.387], [6.294, 3.632, 5.388], [1.57, 0.908, 5.388], [3.149, 3.632, 5.388], [4.706, 0.91, 7.351], [3.158, 3.634, 7.351], [1.56, 0.91, 7.351], [6.303, 3.634, 7.352], [1.589, 2.726, 8.015], [3.129, 0.002, 8.015], [4.734, 2.725, 8.015], [6.274, 0.002, 8.015], [4.758, 2.721, 9.907], [6.254, 5.445, 9.906], [1.612, 2.721, 9.907], [9.399, 5.446, 9.906], [3.194, 3.636, 10.479], [6.34, 3.636, 10.479], [4.67, 0.912, 10.479], [1.525, 0.912, 10.479], [3.709, 3.716, 12.396], [6.854, 3.716, 12.397], [4.16, 0.992, 12.397], [1.014, 0.992, 12.397], [2.361, 2.349, 14.064], [8.656, 5.073, 14.064], [5.507, 2.349, 14.064], [5.51, 5.073, 14.064], [7.089, 3.713, 15.653], [3.93, 0.989, 15.653], [0.784, 0.99, 15.653], [3.944, 3.713, 15.653], [8.654, 5.074, 17.254], [5.509, 5.074, 17.254], [2.364, 2.35, 17.254], [5.509, 2.35, 17.254], [3.937, 3.712, 18.844], [7.082, 3.712, 18.844], [3.938, 0.988, 18.844], [0.792, 0.988, 18.844], [8.655, 5.072, 20.431], [5.509, 5.072, 20.431], [2.364, 2.348, 20.431], [5.51, 2.348, 20.431], [3.937, 3.711, 22.031], [7.082, 3.712, 22.031], [3.939, 0.988, 22.031], [0.793, 0.988, 22.031]]}, "structure_relaxed_in_r2scan": {"lattice_angstrom": [[6.291, 0.0, 0.0], [3.145, 5.448, 0.0], [1.531, 0.943, 39.472]], "species": ["Pd", "Pd", "Pd", "Pd", "Zn", "Zn", "Zn", "Zn", "Pd", "Pd", "Pd", "Pd", "Al", "Al", "Al", "Al", "N", "N", "N", "N", "Ga", "Ga", "Ga", "Ga", "N", "N", "N", "N", "Al", "Al", "Al", "Al", "N", "N", "N", "N", "Ga", "Ga", "Ga", "Ga", "N", "N", "N", "N", "Al", "Al", "Al", "Al", "N", "N", "N", "N", "Ga", "Ga", "Ga", "Ga", "N", "N", "N", "N", "Al", "Al", "Al", "Al", "N", "N", "N", "N", "Ga", "Ga", "Ga", "Ga", "N", "N", "N", "N", "Al", "Al", "Al", "Al", "N", "N", "N", "N", "Zn", "Zn", "Zn", "Zn", "Pd", "Pd", "Pd", "Pd", "Zn", "Zn", "Zn", "Zn", "Pd", "Pd", "Pd", "Pd", "Zn", "Zn", "Zn", "Zn", "Pd", "Pd", "Pd", "Pd", "Zn", "Zn", "Zn", "Zn"], "cartesian_positions_angstrom": [[0.835, 1.411, -15.878], [7.126, 4.134, -15.878], [3.98, 4.134, -15.878], [3.98, 1.411, -15.878], [2.399, 0.05, -14.247], [5.563, 2.775, -14.244], [5.544, 0.05, -14.247], [2.417, 2.775, -14.243], [3.961, 1.423, -12.704], [7.145, 4.15, -12.701], [0.816, 1.423, -12.704], [4.0, 4.15, -12.701], [6.306, 5.454, -10.528], [3.161, 5.454, -10.528], [4.701, 2.735, -10.518], [7.846, 2.735, -10.518], [4.739, 0.912, -9.911], [1.593, 0.912, -9.911], [3.123, 3.637, -9.905], [6.269, 3.637, -9.905], [4.722, 0.915, -7.935], [1.577, 0.915, -7.935], [6.286, 3.639, -7.932], [3.14, 3.639, -7.932], [4.713, 2.73, -7.278], [0.004, 0.007, -7.278], [3.149, 0.007, -7.278], [7.859, 2.73, -7.278], [0.001, 0.004, -5.378], [7.862, 2.727, -5.378], [6.292, 5.452, -5.378], [4.717, 2.727, -5.378], [4.719, 0.911, -4.812], [6.29, 3.635, -4.813], [1.574, 0.911, -4.812], [3.144, 3.635, -4.813], [4.718, 0.908, -2.846], [6.291, 3.632, -2.846], [1.573, 0.908, -2.846], [3.145, 3.632, -2.846], [0.0, 0.0, -2.178], [7.864, 2.724, -2.178], [6.291, 5.448, -2.178], [4.718, 2.724, -2.178], [0.0, 0.0, -0.286], [7.864, 2.724, -0.286], [6.291, 5.448, -0.286], [4.718, 2.724, -0.286], [4.718, 0.908, 0.286], [6.291, 3.632, 0.286], [1.573, 0.908, 0.286], [3.145, 3.632, 0.286], [4.718, 0.908, 2.252], [6.291, 3.632, 2.252], [1.573, 0.908, 2.252], [3.145, 3.632, 2.252], [0.0, 0.0, 2.919], [7.864, 2.724, 2.919], [6.291, 5.448, 2.919], [4.718, 2.724, 2.919], [-0.002, 0.001, 4.814], [7.867, 2.725, 4.814], [6.289, 5.449, 4.814], [4.722, 2.725, 4.814], [4.715, 0.909, 5.387], [6.296, 3.633, 5.387], [1.57, 0.909, 5.387], [3.15, 3.633, 5.387], [4.706, 0.91, 7.352], [3.162, 3.634, 7.352], [1.561, 0.91, 7.352], [6.307, 3.634, 7.352], [1.594, 2.726, 8.012], [3.129, 0.002, 8.012], [4.739, 2.726, 8.012], [6.275, 0.002, 8.012], [4.763, 2.722, 9.907], [6.252, 5.446, 9.907], [1.618, 2.722, 9.907], [9.398, 5.446, 9.907], [3.202, 3.637, 10.478], [6.348, 3.637, 10.478], [4.668, 0.913, 10.477], [1.522, 0.913, 10.477], [3.716, 3.714, 12.394], [6.861, 3.714, 12.394], [4.158, 0.991, 12.395], [1.013, 0.991, 12.395], [2.364, 2.35, 14.056], [8.656, 5.074, 14.056], [5.51, 2.35, 14.056], [5.511, 5.074, 14.056], [7.089, 3.712, 15.643], [3.932, 0.989, 15.643], [0.787, 0.989, 15.643], [3.943, 3.712, 15.643], [8.656, 5.075, 17.234], [5.511, 5.075, 17.234], [2.365, 2.352, 17.235], [5.511, 2.352, 17.235], [3.939, 3.714, 18.827], [7.084, 3.714, 18.827], [3.937, 0.99, 18.826], [0.792, 0.99, 18.826], [8.656, 5.077, 20.413], [5.511, 5.077, 20.413], [2.366, 2.352, 20.414], [5.512, 2.352, 20.414], [3.937, 3.715, 22.013], [7.082, 3.715, 22.013], [3.94, 0.991, 22.013], [0.795, 0.991, 22.013]]}}, {"contact_face": "(110)", "contact_strains_percent": [3.2, -2.8], "area_angstrom2": 68.5, "formula": "Al40Ga32N72Pd33Zn35", "electron_barrier_eV": 3.05, "hole_barrier_eV": 1.13, "interface_energy_J_per_m2": 2.14, "rough_electron_barrier_at_the_opposite_face_eV": 1.48, "k_mesh": [6, 2, 1], "largest_force_eV_per_angstrom": 0.069, "relaxation_settled": true, "thickest_mixed_layer_angstrom": 0.0, "contact_atoms": 68, "contact_atoms_over_3.6_angstrom_from_the_semiconductors": 50, "structure_from_the_learned_potential": {"lattice_angstrom": [[4.718, 2.724, 0.0], [-6.291, 10.896, 0.0], [1.402, -4.81, 37.609]], "species": ["Zn", "Pd", "Zn", "Pd", "Pd", "Zn", "Pd", "Pd", "Zn", "Zn", "Pd", "Zn", "Zn", "Zn", "Pd", "Zn", "Zn", "Pd", "Pd", "Pd", "Al", "Al", "Al", "Al", "Al", "Al", "Al", "Al", "N", "N", "N", "N", "N", "N", "N", "N", "Ga", "Ga", "Ga", "Ga", "Ga", "Ga", "Ga", "Ga", "N", "N", "N", "N", "N", "N", "N", "N", "Al", "Al", "Al", "Al", "Al", "Al", "Al", "Al", "N", "N", "N", "N", "N", "N", "N", "N", "Ga", "Ga", "Ga", "Ga", "Ga", "Ga", "Ga", "Ga", "N", "N", "N", "N", "N", "N", "N", "N", "Al", "Al", "Al", "Al", "Al", "Al", "Al", "Al", "N", "N", "N", "N", "N", "N", "N", "N", "Ga", "Ga", "Ga", "Ga", "Ga", "Ga", "Ga", "Ga", "N", "N", "N", "N", "N", "N", "N", "N", "Al", "Al", "Al", "Al", "Al", "Al", "Al", "Al", "N", "N", "N", "N", "N", "N", "N", "N", "Ga", "Ga", "Ga", "Ga", "Ga", "Ga", "Ga", "Ga", "N", "N", "N", "N", "N", "N", "N", "N", "Al", "Al", "Al", "Al", "Al", "Al", "Al", "Al", "N", "N", "N", "N", "N", "N", "N", "N", "Zn", "Zn", "Zn", "Zn", "Zn", "Pd", "Pd", "Pd", "Pd", "Pd", "Pd", "Zn", "Zn", "Pd", "Zn", "Zn", "Zn", "Pd", "Zn", "Zn", "Zn", "Zn", "Zn", "Pd", "Pd", "Pd", "Pd", "Pd", "Zn", "Zn", "Zn", "Zn", "Zn", "Pd", "Pd", "Pd", "Pd", "Pd", "Zn", "Zn", "Zn", "Zn", "Zn", "Pd", "Pd", "Pd", "Pd", "Pd"], "cartesian_positions_angstrom": [[-0.185, 8.277, -15.003], [-2.517, 6.912, -15.063], [-3.246, 9.387, -14.965], [-0.864, 10.747, -15.029], [0.501, 5.79, -14.983], [-1.8, 4.424, -14.918], [-4.012, 11.827, -14.948], [-1.014, 1.979, -14.914], [1.33, 3.342, -14.858], [-1.623, 13.198, -14.865], [1.283, 7.678, -12.954], [1.98, 5.194, -12.943], [-3.96, 7.451, -12.978], [-2.316, 11.359, -12.962], [-1.651, 8.88, -12.918], [0.681, 1.465, -12.922], [-1.119, 6.36, -12.893], [3.021, 2.839, -12.8], [-4.62, 9.92, -12.731], [-0.415, 3.864, -12.73], [-1.589, 13.574, -10.559], [1.615, 2.737, -10.499], [-3.146, 5.45, -10.502], [0.027, 5.414, -10.507], [-1.574, 8.198, -10.481], [-3.229, 10.832, -10.485], [-0.033, 10.946, -10.488], [-1.504, 2.75, -10.482], [-1.549, 6.357, -9.958], [1.595, 6.342, -9.935], [1.537, 0.909, -9.921], [3.174, 3.654, -9.914], [-1.642, 11.772, -9.924], [0.005, 9.107, -9.924], [0.054, 3.63, -9.866], [-3.16, 9.054, -9.854], [1.561, 0.905, -7.926], [-1.564, 6.358, -7.938], [0.001, 9.089, -7.928], [3.158, 3.632, -7.92], [1.582, 6.353, -7.93], [-1.594, 11.796, -7.924], [-3.152, 9.072, -7.89], [0.019, 3.63, -7.888], [-3.139, 5.45, -7.303], [0.006, 5.455, -7.288], [-1.567, 2.725, -7.282], [-1.565, 8.166, -7.286], [1.589, 2.718, -7.276], [-1.574, 13.611, -7.281], [-3.16, 10.894, -7.276], [-0.017, 10.895, -7.276], [-0.005, 10.894, -5.37], [-3.148, 10.896, -5.37], [1.576, 8.172, -5.384], [-1.568, 8.168, -5.376], [3.147, 5.448, -5.372], [0.003, 5.452, -5.376], [0.001, -0.003, -5.372], [1.579, 2.722, -5.369], [-1.576, 11.802, -4.814], [-4.72, 11.802, -4.814], [0.003, 9.076, -4.819], [-3.145, 9.076, -4.82], [1.574, 6.358, -4.82], [-1.572, 6.353, -4.819], [3.148, 3.632, -4.815], [0.003, 3.633, -4.821], [-1.573, 11.804, -2.846], [-4.718, 11.804, -2.846], [0.0, 9.08, -2.846], [-3.145, 9.08, -2.846], [1.573, 6.356, -2.846], [-1.573, 6.356, -2.846], [3.145, 3.632, -2.846], [0.0, 3.632, -2.846], [0.0, 10.896, -2.178], [-3.145, 10.896, -2.178], [1.573, 8.172, -2.178], [-1.573, 8.172, -2.178], [3.145, 5.448, -2.178], [0.0, 5.448, -2.178], [0.0, 0.0, -2.178], [1.573, 2.724, -2.178], [0.0, 10.896, -0.286], [-3.145, 10.896, -0.286], [1.573, 8.172, -0.286], [-1.573, 8.172, -0.286], [3.145, 5.448, -0.286], [0.0, 5.448, -0.286], [0.0, 0.0, -0.286], [1.573, 2.724, -0.286], [-1.573, 11.804, 0.286], [-4.718, 11.804, 0.286], [0.0, 9.08, 0.286], [-3.145, 9.08, 0.286], [1.573, 6.356, 0.286], [-1.573, 6.356, 0.286], [3.145, 3.632, 0.286], [0.0, 3.632, 0.286], [-1.573, 11.804, 2.252], [-4.718, 11.804, 2.252], [0.0, 9.08, 2.252], [-3.145, 9.08, 2.252], [1.573, 6.356, 2.252], [-1.573, 6.356, 2.252], [3.145, 3.632, 2.252], [0.0, 3.632, 2.252], [0.0, 10.896, 2.919], [-3.145, 10.896, 2.919], [1.573, 8.172, 2.919], [-1.573, 8.172, 2.919], [3.145, 5.448, 2.919], [0.0, 5.448, 2.919], [0.0, 0.0, 2.919], [1.573, 2.724, 2.919], [0.002, 10.894, 4.82], [-3.144, 10.893, 4.816], [1.576, 8.175, 4.817], [-1.57, 8.174, 4.821], [3.145, 5.45, 4.816], [-0.0, 5.452, 4.818], [-0.001, -0.003, 4.814], [1.573, 2.723, 4.814], [-1.573, 11.799, 5.385], [-4.718, 11.8, 5.375], [0.004, 9.079, 5.396], [-3.144, 9.078, 5.393], [1.572, 6.362, 5.386], [-1.575, 6.359, 5.395], [3.145, 3.632, 5.375], [-0.0, 3.635, 5.377], [1.564, 0.903, 7.338], [-1.582, 11.795, 7.352], [1.576, 6.366, 7.354], [3.142, 3.629, 7.339], [-0.003, 3.639, 7.342], [0.012, 9.081, 7.371], [-1.57, 6.363, 7.369], [-3.139, 9.079, 7.368], [1.566, 2.72, 7.975], [3.145, 5.446, 7.987], [-1.577, 13.611, 7.987], [0.006, 5.456, 8.004], [-3.162, 10.896, 8.013], [-0.003, 10.901, 8.019], [-1.559, 8.179, 8.033], [-3.137, 5.45, 8.049], [1.564, 2.726, 9.872], [4.694, 2.711, 9.885], [-1.558, 2.714, 9.888], [0.022, 5.444, 9.905], [-4.716, 8.203, 9.916], [-3.191, 10.885, 9.917], [-1.549, 8.189, 9.941], [-3.116, 5.441, 9.962], [3.132, 3.618, 10.39], [-0.002, 3.629, 10.396], [-3.136, 9.082, 10.458], [1.521, 0.916, 10.454], [-1.609, 11.799, 10.452], [1.597, 6.338, 10.484], [-1.536, 6.362, 10.483], [0.04, 9.116, 10.519], [0.976, 1.361, 12.298], [-2.038, 11.72, 12.341], [1.785, 5.768, 12.355], [0.318, 9.662, 12.386], [-1.364, 6.382, 12.421], [3.055, 3.257, 12.502], [-0.224, 3.859, 12.52], [-2.312, 8.982, 12.501], [-3.928, 12.01, 14.416], [0.314, 5.884, 14.459], [-2.89, 6.966, 14.466], [-1.625, 13.389, 14.396], [-2.012, 4.541, 14.411], [-1.151, 10.757, 14.489], [-0.537, 8.272, 14.422], [1.359, 3.493, 14.468], [-3.664, 9.476, 14.446], [-1.041, 2.173, 14.562], [0.633, 1.619, 16.45], [-2.621, 11.376, 16.548], [-1.25, 6.43, 16.5], [2.015, 5.382, 16.48], [-4.35, 7.528, 16.55], [2.982, 2.963, 16.527], [-5.006, 10.027, 16.54], [1.099, 7.796, 16.486], [-0.326, 4.025, 16.536], [-2.003, 8.888, 16.572], [-1.853, 13.283, 18.583], [-3.494, 9.449, 18.632], [-1.949, 4.55, 18.518], [1.306, 3.488, 18.515], [-0.395, 8.353, 18.588], [-4.213, 11.917, 18.558], [-1.133, 10.81, 18.619], [0.414, 5.922, 18.527], [-1.054, 2.121, 18.513], [-2.766, 6.988, 18.584], [-2.732, 11.343, 20.654], [-4.276, 7.541, 20.678], [2.051, 5.379, 20.519], [0.465, 1.56, 20.545], [-1.104, 6.47, 20.592], [-5.091, 9.978, 20.649], [-1.915, 8.904, 20.674], [-0.317, 4.023, 20.548], [2.82, 2.912, 20.589], [1.253, 7.83, 20.603]]}, "structure_relaxed_in_r2scan": {"lattice_angstrom": [[4.718, 2.724, 0.0], [-6.291, 10.896, 0.0], [1.4, -4.806, 37.638]], "species": ["Zn", "Pd", "Zn", "Pd", "Pd", "Zn", "Pd", "Pd", "Zn", "Zn", "Pd", "Zn", "Zn", "Zn", "Pd", "Zn", "Zn", "Pd", "Pd", "Pd", "Al", "Al", "Al", "Al", "Al", "Al", "Al", "Al", "N", "N", "N", "N", "N", "N", "N", "N", "Ga", "Ga", "Ga", "Ga", "Ga", "Ga", "Ga", "Ga", "N", "N", "N", "N", "N", "N", "N", "N", "Al", "Al", "Al", "Al", "Al", "Al", "Al", "Al", "N", "N", "N", "N", "N", "N", "N", "N", "Ga", "Ga", "Ga", "Ga", "Ga", "Ga", "Ga", "Ga", "N", "N", "N", "N", "N", "N", "N", "N", "Al", "Al", "Al", "Al", "Al", "Al", "Al", "Al", "N", "N", "N", "N", "N", "N", "N", "N", "Ga", "Ga", "Ga", "Ga", "Ga", "Ga", "Ga", "Ga", "N", "N", "N", "N", "N", "N", "N", "N", "Al", "Al", "Al", "Al", "Al", "Al", "Al", "Al", "N", "N", "N", "N", "N", "N", "N", "N", "Ga", "Ga", "Ga", "Ga", "Ga", "Ga", "Ga", "Ga", "N", "N", "N", "N", "N", "N", "N", "N", "Al", "Al", "Al", "Al", "Al", "Al", "Al", "Al", "N", "N", "N", "N", "N", "N", "N", "N", "Zn", "Zn", "Zn", "Zn", "Zn", "Pd", "Pd", "Pd", "Pd", "Pd", "Pd", "Zn", "Zn", "Pd", "Zn", "Zn", "Zn", "Pd", "Zn", "Zn", "Zn", "Zn", "Zn", "Pd", "Pd", "Pd", "Pd", "Pd", "Zn", "Zn", "Zn", "Zn", "Zn", "Pd", "Pd", "Pd", "Pd", "Pd", "Zn", "Zn", "Zn", "Zn", "Zn", "Pd", "Pd", "Pd", "Pd", "Pd"], "cartesian_positions_angstrom": [[-0.193, 8.273, -15.025], [-2.53, 6.912, -15.076], [-3.264, 9.38, -14.997], [-0.885, 10.746, -15.053], [0.516, 5.789, -15.012], [-1.804, 4.429, -14.927], [-4.01, 11.825, -15.001], [-0.976, 2.0, -14.98], [1.362, 3.353, -14.871], [-1.621, 13.203, -14.881], [1.251, 7.682, -12.97], [2.037, 5.224, -12.976], [-4.001, 7.44, -12.994], [-2.358, 11.341, -12.989], [-1.675, 8.852, -12.956], [0.708, 1.473, -12.958], [-1.131, 6.344, -12.915], [3.056, 2.854, -12.856], [-4.648, 9.902, -12.763], [-0.364, 3.883, -12.779], [-1.592, 13.579, -10.573], [1.614, 2.739, -10.519], [-3.152, 5.445, -10.525], [0.018, 5.412, -10.498], [-1.562, 8.204, -10.506], [-3.221, 10.829, -10.487], [-0.018, 10.95, -10.474], [-1.515, 2.755, -10.467], [-1.556, 6.361, -9.954], [1.587, 6.344, -9.924], [1.54, 0.912, -9.929], [3.171, 3.657, -9.909], [-1.635, 11.777, -9.922], [0.011, 9.112, -9.914], [0.048, 3.628, -9.858], [-3.148, 9.054, -9.846], [1.559, 0.908, -7.944], [-1.567, 6.36, -7.952], [0.002, 9.09, -7.937], [3.153, 3.633, -7.932], [1.577, 6.355, -7.936], [-1.594, 11.798, -7.935], [-3.147, 9.072, -7.897], [0.016, 3.63, -7.896], [-3.139, 5.452, -7.295], [0.001, 5.456, -7.281], [-1.571, 2.725, -7.276], [-1.562, 8.166, -7.278], [1.586, 2.717, -7.271], [-1.574, 13.614, -7.281], [-3.162, 10.898, -7.275], [-0.017, 10.898, -7.272], [-0.006, 10.895, -5.373], [-3.151, 10.897, -5.375], [1.575, 8.174, -5.384], [-1.569, 8.169, -5.376], [3.145, 5.448, -5.373], [0.0, 5.452, -5.376], [-0.0, -0.002, -5.377], [1.578, 2.721, -5.372], [-1.577, 11.804, -4.813], [-4.722, 11.803, -4.811], [0.002, 9.078, -4.816], [-3.146, 9.078, -4.818], [1.573, 6.359, -4.817], [-1.573, 6.355, -4.815], [3.147, 3.632, -4.813], [0.002, 3.633, -4.818], [-1.573, 11.804, -2.846], [-4.718, 11.804, -2.846], [0.0, 9.08, -2.846], [-3.145, 9.08, -2.846], [1.573, 6.356, -2.846], [-1.573, 6.356, -2.846], [3.145, 3.632, -2.846], [0.0, 3.632, -2.846], [0.0, 10.896, -2.178], [-3.145, 10.896, -2.178], [1.573, 8.172, -2.178], [-1.573, 8.172, -2.178], [3.145, 5.448, -2.178], [0.0, 5.448, -2.178], [0.0, 0.0, -2.178], [1.573, 2.724, -2.178], [0.0, 10.896, -0.286], [-3.145, 10.896, -0.286], [1.573, 8.172, -0.286], [-1.573, 8.172, -0.286], [3.145, 5.448, -0.286], [0.0, 5.448, -0.286], [0.0, 0.0, -0.286], [1.573, 2.724, -0.286], [-1.573, 11.804, 0.286], [-4.718, 11.804, 0.286], [0.0, 9.08, 0.286], [-3.145, 9.08, 0.286], [1.573, 6.356, 0.286], [-1.573, 6.356, 0.286], [3.145, 3.632, 0.286], [0.0, 3.632, 0.286], [-1.573, 11.804, 2.252], [-4.718, 11.804, 2.252], [0.0, 9.08, 2.252], [-3.145, 9.08, 2.252], [1.573, 6.356, 2.252], [-1.573, 6.356, 2.252], [3.145, 3.632, 2.252], [0.0, 3.632, 2.252], [0.0, 10.896, 2.919], [-3.145, 10.896, 2.919], [1.573, 8.172, 2.919], [-1.573, 8.172, 2.919], [3.145, 5.448, 2.919], [0.0, 5.448, 2.919], [0.0, 0.0, 2.919], [1.573, 2.724, 2.919], [0.003, 10.894, 4.822], [-3.145, 10.892, 4.817], [1.576, 8.174, 4.819], [-1.57, 8.172, 4.823], [3.145, 5.45, 4.816], [0.0, 5.452, 4.82], [-0.001, -0.004, 4.814], [1.572, 2.723, 4.814], [-1.573, 11.799, 5.382], [-4.719, 11.801, 5.373], [0.005, 9.078, 5.395], [-3.142, 9.077, 5.392], [1.574, 6.361, 5.386], [-1.573, 6.358, 5.396], [3.146, 3.632, 5.372], [0.0, 3.635, 5.376], [1.565, 0.902, 7.337], [-1.581, 11.794, 7.35], [1.578, 6.366, 7.356], [3.144, 3.628, 7.336], [0.001, 3.638, 7.34], [0.015, 9.08, 7.369], [-1.569, 6.361, 7.372], [-3.136, 9.077, 7.365], [1.57, 2.72, 7.974], [3.15, 5.444, 7.985], [-1.577, 13.61, 7.985], [0.01, 5.452, 8.003], [-3.16, 10.895, 8.007], [-0.0, 10.9, 8.012], [-1.555, 8.177, 8.03], [-3.136, 5.449, 8.051], [1.566, 2.725, 9.869], [4.695, 2.707, 9.884], [-1.552, 2.711, 9.884], [0.026, 5.442, 9.903], [-4.713, 8.204, 9.908], [-3.189, 10.882, 9.911], [-1.547, 8.19, 9.938], [-3.113, 5.442, 9.97], [3.134, 3.616, 10.401], [0.003, 3.627, 10.406], [-3.132, 9.082, 10.455], [1.521, 0.915, 10.452], [-1.607, 11.796, 10.447], [1.604, 6.333, 10.481], [-1.528, 6.362, 10.478], [0.043, 9.121, 10.524], [0.93, 1.372, 12.284], [-2.084, 11.706, 12.329], [1.801, 5.728, 12.343], [0.295, 9.728, 12.382], [-1.342, 6.388, 12.412], [3.015, 3.242, 12.511], [-0.18, 3.864, 12.53], [-2.339, 8.958, 12.514], [-3.935, 12.001, 14.398], [0.324, 5.904, 14.452], [-2.884, 6.946, 14.46], [-1.604, 13.371, 14.371], [-2.004, 4.529, 14.398], [-1.153, 10.768, 14.483], [-0.546, 8.282, 14.408], [1.37, 3.509, 14.49], [-3.659, 9.469, 14.467], [-1.006, 2.162, 14.537], [0.626, 1.612, 16.438], [-2.638, 11.369, 16.54], [-1.24, 6.43, 16.487], [2.033, 5.387, 16.451], [-4.349, 7.525, 16.529], [2.985, 2.957, 16.517], [-5.022, 10.02, 16.552], [1.115, 7.8, 16.492], [-0.316, 4.024, 16.532], [-2.002, 8.888, 16.557], [-1.866, 13.282, 18.589], [-3.491, 9.451, 18.629], [-1.944, 4.553, 18.515], [1.307, 3.486, 18.507], [-0.391, 8.353, 18.576], [-4.231, 11.92, 18.549], [-1.129, 10.811, 18.6], [0.434, 5.92, 18.518], [-1.064, 2.122, 18.518], [-2.752, 6.994, 18.567], [-2.73, 11.349, 20.637], [-4.264, 7.551, 20.654], [2.043, 5.381, 20.528], [0.456, 1.562, 20.558], [-1.104, 6.469, 20.573], [-5.083, 9.989, 20.648], [-1.9, 8.912, 20.668], [-0.317, 4.023, 20.553], [2.814, 2.913, 20.599], [1.248, 7.835, 20.602]]}}, {"contact_face": "(101)", "contact_strains_percent": [6.7, -5.5], "area_angstrom2": 25.7, "formula": "Al15Ga12N27Pd12Zn11", "electron_barrier_eV": 3.28, "hole_barrier_eV": 0.9, "interface_energy_J_per_m2": 1.92, "rough_electron_barrier_at_the_opposite_face_eV": 1.78, "k_mesh": [6, 6, 1], "largest_force_eV_per_angstrom": 0.114, "relaxation_settled": true, "thickest_mixed_layer_angstrom": 0.0, "contact_atoms": 23, "contact_atoms_over_3.6_angstrom_from_the_semiconductors": 16, "structure_from_the_learned_potential": {"lattice_angstrom": [[4.718, 2.724, 0.0], [-4.718, 2.724, 0.0], [-1.982, 1.7, 36.224]], "species": ["Pd", "Pd", "Zn", "Zn", "Pd", "Pd", "Zn", "Pd", "Al", "Al", "Al", "N", "N", "N", "Ga", "Ga", "Ga", "N", "N", "N", "Al", "Al", "Al", "N", "N", "N", "Ga", "Ga", "Ga", "N", "N", "N", "Al", "Al", "Al", "N", "N", "N", "Ga", "Ga", "Ga", "N", "N", "N", "Al", "Al", "Al", "N", "N", "N", "Ga", "Ga", "Ga", "N", "N", "N", "Al", "Al", "Al", "N", "N", "N", "Zn", "Zn", "Pd", "Pd", "Pd", "Zn", "Zn", "Pd", "Pd", "Zn", "Zn", "Pd", "Pd", "Zn", "Zn"], "cartesian_positions_angstrom": [[0.436, 0.941, -15.154], [-1.904, 2.354, -15.132], [2.795, 2.362, -15.081], [0.427, 3.645, -15.03], [-0.494, 4.827, -12.893], [1.921, 3.539, -12.888], [-2.843, 3.505, -12.925], [-0.421, 2.123, -12.686], [1.542, 2.733, -10.521], [4.698, 2.735, -10.496], [-1.532, 2.706, -10.482], [-3.132, 3.623, -9.965], [3.129, 3.624, -9.897], [0.001, 3.648, -9.88], [1.576, 0.907, -7.943], [3.142, 3.629, -7.915], [0.003, 3.635, -7.908], [-1.577, 2.725, -7.283], [0.006, 0.007, -7.283], [1.573, 2.715, -7.281], [-1.574, 2.724, -5.376], [0.004, 0.003, -5.376], [1.574, 2.721, -5.375], [-3.144, 3.631, -4.812], [-1.572, 0.907, -4.817], [0.0, 3.632, -4.818], [-3.145, 3.632, -2.846], [-1.573, 0.908, -2.846], [0.0, 3.632, -2.846], [-1.573, 2.724, -2.178], [0.0, 0.0, -2.178], [1.573, 2.724, -2.178], [-1.573, 2.724, -0.286], [0.0, 0.0, -0.286], [1.573, 2.724, -0.286], [-3.145, 3.632, 0.286], [-1.573, 0.908, 0.286], [0.0, 3.632, 0.286], [-3.145, 3.632, 2.252], [-1.573, 0.908, 2.252], [0.0, 3.632, 2.252], [-1.573, 2.724, 2.919], [0.0, 0.0, 2.919], [1.573, 2.724, 2.919], [-1.572, 2.724, 4.819], [0.0, 0.0, 4.814], [1.574, 2.725, 4.818], [-3.148, 3.631, 5.384], [-1.57, 0.907, 5.387], [0.0, 3.634, 5.384], [1.567, 0.905, 7.351], [0.001, 3.64, 7.352], [-1.567, 0.904, 7.358], [-1.573, 2.728, 7.994], [1.568, 2.722, 7.996], [-4.716, 2.724, 8.036], [-1.57, 2.71, 9.887], [1.586, 2.728, 9.892], [-0.003, 0.005, 9.957], [-1.577, 0.913, 10.43], [-3.132, 3.637, 10.464], [-0.001, 3.619, 10.461], [-2.758, 3.728, 12.366], [0.071, 3.308, 12.371], [2.612, 3.838, 12.517], [1.21, 2.113, 14.511], [-1.196, 3.396, 14.519], [-3.46, 2.043, 14.514], [-1.033, 0.646, 14.625], [0.348, 0.449, 16.736], [-2.031, 1.804, 16.775], [2.665, 1.82, 16.739], [0.298, 3.192, 16.732], [-0.588, 4.332, 18.942], [1.774, 2.972, 18.946], [-2.948, 2.967, 18.929], [-0.574, 1.59, 18.932]]}, "structure_relaxed_in_r2scan": {"lattice_angstrom": [[4.718, 2.724, 0.0], [-4.718, 2.724, 0.0], [-2.044, 1.633, 36.233]], "species": ["Pd", "Pd", "Zn", "Zn", "Pd", "Pd", "Zn", "Pd", "Al", "Al", "Al", "N", "N", "N", "Ga", "Ga", "Ga", "N", "N", "N", "Al", "Al", "Al", "N", "N", "N", "Ga", "Ga", "Ga", "N", "N", "N", "Al", "Al", "Al", "N", "N", "N", "Ga", "Ga", "Ga", "N", "N", "N", "Al", "Al", "Al", "N", "N", "N", "Ga", "Ga", "Ga", "N", "N", "N", "Al", "Al", "Al", "N", "N", "N", "Zn", "Zn", "Pd", "Pd", "Pd", "Zn", "Zn", "Pd", "Pd", "Zn", "Zn", "Pd", "Pd", "Zn", "Zn"], "cartesian_positions_angstrom": [[0.422, 0.945, -15.154], [-1.911, 2.354, -15.148], [2.786, 2.342, -15.109], [0.416, 3.649, -15.074], [-0.488, 4.83, -12.91], [1.887, 3.502, -12.924], [-2.844, 3.5, -12.946], [-0.465, 2.123, -12.704], [1.549, 2.74, -10.532], [4.694, 2.728, -10.508], [-1.526, 2.709, -10.483], [-3.135, 3.626, -9.96], [3.134, 3.625, -9.884], [0.007, 3.646, -9.863], [1.577, 0.907, -7.958], [3.143, 3.628, -7.923], [0.005, 3.636, -7.913], [-1.578, 2.726, -7.276], [0.009, 0.009, -7.274], [1.575, 2.713, -7.272], [-1.575, 2.725, -5.378], [0.004, 0.003, -5.377], [1.574, 2.72, -5.376], [-3.144, 3.631, -4.806], [-1.572, 0.908, -4.812], [0.001, 3.632, -4.814], [-3.145, 3.632, -2.846], [-1.573, 0.908, -2.846], [0.0, 3.632, -2.846], [-1.573, 2.724, -2.178], [0.0, 0.0, -2.178], [1.573, 2.724, -2.178], [-1.573, 2.724, -0.286], [0.0, 0.0, -0.286], [1.573, 2.724, -0.286], [-3.145, 3.632, 0.286], [-1.573, 0.908, 0.286], [0.0, 3.632, 0.286], [-3.145, 3.632, 2.252], [-1.573, 0.908, 2.252], [0.0, 3.632, 2.252], [-1.573, 2.724, 2.919], [0.0, 0.0, 2.919], [1.573, 2.724, 2.919], [-1.571, 2.724, 4.823], [0.001, 0.001, 4.817], [1.575, 2.725, 4.823], [-3.146, 3.632, 5.381], [-1.568, 0.907, 5.385], [0.002, 3.635, 5.382], [1.569, 0.906, 7.352], [0.003, 3.642, 7.354], [-1.562, 0.905, 7.36], [-1.57, 2.729, 7.988], [1.573, 2.724, 7.99], [-4.711, 2.725, 8.034], [-1.567, 2.712, 9.883], [1.59, 2.733, 9.886], [0.0, 0.007, 9.962], [-1.575, 0.918, 10.427], [-3.126, 3.644, 10.462], [0.002, 3.619, 10.455], [-2.693, 3.779, 12.354], [0.088, 3.254, 12.36], [2.626, 3.858, 12.527], [1.225, 2.136, 14.512], [-1.183, 3.425, 14.513], [-3.456, 2.076, 14.501], [-1.019, 0.671, 14.625], [0.335, 0.442, 16.738], [-2.043, 1.801, 16.756], [2.658, 1.823, 16.742], [0.288, 3.182, 16.736], [-0.626, 4.305, 18.94], [1.743, 2.954, 18.935], [-2.98, 2.941, 18.919], [-0.606, 1.567, 18.92]]}}], "notes_on_the_results": {"notes": ["the search could add or remove atoms at the chemical potentials given, as if from a reservoir, and the interface energy includes what that gained; had the two crystals been their only source, with pure elements left over or the alloy's proportions shifted, the same cells would give 2.01 J/m², or less if those elements reacted in turn"]}, "run_times": ["structure search with the learned potential PET-MAD, 4 runs (77 to 212 atoms): 392 to 1,194 s each on 16 vCPUs (AMD EPYC, Intel Xeon).", "r²SCAN relaxation in our DFT code, 4 runs (77 to 212 atoms): 88 to 517 s each on 16 vCPUs (AMD EPYC, Intel Xeon).", "r²SCAN single point in our DFT code (189 atoms): 930 s on 16 vCPUs (AMD EPYC).", "r²SCAN single point in our DFT code, 3 runs (77 to 212 atoms): 94 to 326 s each on 16 vCPUs (AMD EPYC, Intel Xeon)."]}